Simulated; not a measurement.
{"formula": "NdNi2Bi2", "space_group": "P4/nmm", "property": "relaxed structure and formation energy", "method": {"name": "r²SCAN", "program": "our DFT code", "known_error": "On compounds of trivalent lanthanides with 4f in the core in our tests, it missed measured volumes by 1.5% and five formation enthalpies by 0.1 eV per atom on average. Its competing phases and elements may have used one too. Put on one zero, their energies agreed within 0.13 meV per atom in nine of ten, but about one magnetic run in fifty ended in another state."}, "notes": ["A learned potential took the relaxation's first steps, and DFT finished it. No distortion of lower symmetry was looked for, except any that an order of spins or orbitals brings, so the crystal may be unstable against one.", "The values with spin–orbit coupling rest on a further run, with no atom moved. All the others leave it out. In our tests on four compounds of Pb, formation energies lay 0.12 eV per atom below measured enthalpies on average without the coupling, and 0.03 below with it. The coupling's change in the states at the Fermi level is from a coarse mesh of k-points, which in our tests left it up to 0.06 per eV per atom off.", "The hull is built from a list of measured and predicted phases of these elements, in the same method. Most of those were relaxed by a learned potential and then loosely by DFT, which in a few left the potential's cell as it was.", "The states at the Fermi level are averaged over about 0.1 eV.", "A label such as Ni1 counts that element's sites, in the structure's order.", "The formation energy is relative to double hcp Nd, ferromagnetic fcc Ni and rhombohedral Bi.", "Nd is calculated as trivalent, with its 4f electrons held in the core, so their moment and levels are left out. Its PAW file is pslibrary's, regenerated with an added f projector that was set by agreement with VASP.", "Holding 4f in the core leaves false steps in formation energy from one lanthanide to the next. The energy above the hull mostly cancels these steps. A frozen 4f shell overstates the lanthanides' contraction. In our r²SCAN tests against measured cells, insulators' volumes were typically 2% too large with Pr or Nd and 1 to 2% too small with Dy to Tm, against 0.5% too large with Y, La or Lu.", "Its values with spin–orbit coupling are our DFT code's without it, plus the changes that VASP finds in r²SCAN, since our DFT code can't add it with our PAW files that hold 4f electrons in the core."], "values": {"formation_energy_eV_per_atom": -0.357, "energy_above_hull_meV_per_atom": 127, "band_gap_eV": 0.0, "states_at_fermi_level_per_eV_per_atom": 0.43, "unenhanced_sommerfeld_coefficient_mJ_per_K2_per_mol_of_atoms": 1.01, "density_g_per_cm3": 10.45, "volume_Å3_per_atom": 21.59, "magnetic_order_without_4f_moments": "none", "formation_energy_with_spin_orbit_eV_per_atom": -0.313, "band_gap_with_spin_orbit_eV": 0.0, "states_at_fermi_level_with_spin_orbit_per_eV_per_atom": 0.43, "dimensions_of_bonding": 3, "is_polar": false, "nearest_neighbours_Å": {"Ni–Bi": 2.54, "Nd–Ni": 3.28}, "neighbours": {"Nd": "8 Ni (4 at 3.28 and 4 at 3.58 Å) and 9 Bi (4 at 3.43, 4 at 3.58 and 1 at 3.60 Å)", "Ni1": "4 Bi at 2.63 Å, 4 Ni at 3.26 Å and 4 Nd at 3.28 Å", "Ni2": "5 Bi (1 at 2.54 and 4 at 2.63 Å) and 4 Nd at 3.58 Å", "Bi1": "4 Ni at 2.63 Å, 4 Bi at 3.26 Å and 4 Nd at 3.58 Å", "Bi2": "5 Ni (1 at 2.54 and 4 at 2.63 Å) and 5 Nd (4 at 3.43 and 1 at 3.60 Å)"}, "lowest_mixture_of_other_formulas": [{"formula": "NdBi", "space_group": "Fm-3m", "share_of_atoms": 0.4, "formation_energy_eV_per_atom": -1.208, "structure_is_from": "the Materials Project"}, {"formula": "Ni", "share_of_atoms": 0.4}, {"formula": "Bi", "share_of_atoms": 0.2}], "energy_above_that_mixture_meV_per_atom": 127}, "structure": {"origin_choice": 2, "cell": {"a": 4.617, "c": 10.128}, "sites": [["Nd", "2c", 0.25, 0.25, 0.2302], ["Ni", "2a", 0.75, 0.25, 0], ["Ni", "2c", 0.25, 0.25, 0.6244], ["Bi", "2b", 0.75, 0.25, 0.5], ["Bi", "2c", 0.25, 0.25, 0.8752]], "relaxed_in": "r²SCAN", "before_relaxation": {"source": "a calculated one from the Materials Project", "space_group": "P4/nmm", "origin_choice": 2, "cell": {"a": 4.683, "c": 10.207}, "sites": [["Nd", "2c", 0.25, 0.25, 0.2331], ["Ni", "2a", 0.75, 0.25, 0], ["Ni", "2c", 0.25, 0.25, 0.6239], ["Bi", "2b", 0.75, 0.25, 0.5], ["Bi", "2c", 0.25, 0.25, 0.8755]]}}, "notes_on_the_results": {"notes": ["Another structure of this formula, one built by analogy with a form of NdNi₂P₂, in space group I4/mmm, lies 77 meV per atom above the crystal.", "The relaxed crystal is itself among the listed phases, one from the Materials Project, and the Materials Project or the COD lists a sample in its space group.", "No lower state came from starting with parallel spins."]}, "run_times": {"relaxation_and_ground_state": ["The learned potential PET-OMat, first guess at the structure, which DFT may not use (10 atoms): 10 s on 4 vCPUs (AMD EPYC).", "Our DFT code, r²SCAN single point, 5 runs (10 atoms): from 12 s (144 k-points, light settings) to 29 s (432 k-points) on 4 vCPUs (AMD EPYC), summing to 93 s.", "Our DFT code, r²SCAN relaxation, 2 runs (10 atoms): 13 s (192 k-points, 5 steps) and 16 s (432 k-points, 4 steps) on 16 vCPUs (AMD EPYC).", "Our DFT code, r²SCAN single point with band energies (10 atoms, 196 k-points, bands at 121 k-points): 12 s on 16 vCPUs (AMD EPYC)."]}}